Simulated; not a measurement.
{"formula": "Y2Te4O11", "space_group": "C2/c", "property": "phonon spectrum", "method": {"name": "harmonic phonons by finite displacements in r²SCAN", "program": "The DFT code for the forces and phonopy 4.13 for the interpolation, with our own scripts for the force constants and sums", "known_error": "In our tests of r²SCAN on insulators without moments, the highest optical frequency at Γ, without any longitudinal shift, was typically 1.3% from the measured one (91 crystals) and the entropy at 298 K 1.2% (62), with nine in ten within about 6 and 4%, but one soft polar mode was 30% too low."}, "notes": ["The force constants are from frozen waves at 6 distinct wavevectors, on a superlattice that is at least 10 Å across.", "The LO–TO splitting is from Born charges and ε∞ found by perturbation theory with r²SCAN.", "The optical frequencies at Γ are without the shift of the longitudinal modes.", "The sums over the modes are given whether or not the crystal survives to each temperature, and leave out anharmonicity and thermal expansion.", "An instability between the calculated wavevectors could be missed, as could a weak one to a uniform strain.", "The Debye temperature is that of a Debye spectrum with the same mean frequency, and can lie far from the usual one, which rests on the sound waves.", "The dispersion's lines are in the reciprocal axes of the conventional cell, and run from Γ up to the wave that doubles the primitive cell. A point with * is interpolated, which is least sure for the lowest branches, and can make a real mode imaginary. At ζ = 0 the longitudinal modes have their shift for that direction. Only the lowest and the highest modes are listed, and … stands for the rest.", "Wavevectors q are in the reciprocal axes of the conventional cell.", "The values leave out spin–orbit coupling.", "The remaining notes are on the crystal's structure and ground state.", "The gap in r²SCAN is typically 20 to 30% too narrow, by our tests."], "values": {"has_imaginary_modes": false, "highest_frequency_cm-1": 817, "optical_frequencies_at_gamma_cm-1": [44, 44, 57, 67, 75, 83, 85, 93, 99, 106, 107, 108, 123, 124, 126, 126, 129, 132, 138, 139, 146, 150, 157, 159, 173, 176, 180, 185, 188, 189, 189, 193, 193, 199, 199, 205, 207, 209, 212, 222, 224, 228, 236, 239, 242, 242, 261, 263, 279, 284, 292, 295, 299, 302, 304, 310, 318, 323, 324, 354, 364, 365, 370, 373, 373, 374, 387, 389, 391, 414, 417, 418, 425, 438, 439, 465, 465, 558, 580, 608, 610, 617, 628, 660, 665, 681, 683, 684, 696, 699, 700, 741, 755, 755, 772, 772, 786, 787, 789], "highest_longitudinal_frequency_at_gamma_cm-1": 817, "frequencies_at_zone_boundary_cm-1": {"q = (0, 0, 1/2)": [26, 26, 28, 28, 41, 41, 74, 74, 86, 86, 103, 103, 107, 107, 115, 115, 126, 126, 128, 128, 135, 135, 145, 145, 149, 149, 170, 170, 181, 181, 184, 184, 191, 191, 194, 194, 196, 196, 207, 207, 211, 211, 227, 227, 232, 232, 239, 239, 251, 251, 273, 273, 293, 293, 298, 298, 307, 307, 316, 316, 334, 334, 364, 364, 369, 369, 374, 374, 388, 388, 390, 390, 416, 416, 426, 426, 439, 439, 465, 465, 580, 580, 613, 613, 625, 625, 665, 665, 682, 682, 696, 696, 700, 700, 755, 755, 770, 770, 786, 786, 789, 789], "q = (1, 0, 1/2)": [51, 51, 71, 71, 75, 75, 80, 80, 87, 87, 102, 102, 112, 112, 112, 112, 120, 120, 126, 126, 136, 136, 146, 146, 151, 151, 161, 161, 164, 164, 173, 173, 184, 184, 187, 187, 197, 197, 201, 201, 212, 212, 224, 224, 244, 244, 252, 252, 265, 265, 272, 272, 285, 285, 292, 292, 306, 306, 331, 331, 339, 339, 350, 350, 362, 362, 385, 385, 398, 398, 401, 401, 409, 409, 426, 426, 456, 456, 463, 463, 552, 552, 625, 625, 640, 640, 652, 652, 681, 681, 702, 702, 735, 735, 762, 762, 765, 765, 773, 773, 780, 780], "q = (1, 0, 0)": [51, 54, 65, 68, 74, 75, 81, 82, 92, 94, 99, 101, 104, 110, 114, 115, 117, 125, 126, 126, 131, 136, 145, 147, 151, 151, 155, 166, 168, 168, 173, 176, 179, 182, 185, 189, 195, 196, 202, 206, 211, 216, 220, 226, 244, 248, 249, 252, 264, 265, 269, 279, 282, 284, 290, 295, 300, 310, 330, 332, 334, 342, 348, 354, 360, 365, 380, 388, 397, 400, 400, 401, 408, 409, 424, 428, 454, 458, 460, 465, 550, 554, 625, 625, 640, 641, 649, 653, 680, 687, 687, 721, 728, 741, 752, 755, 770, 771, 773, 774, 777, 781], "q = (1/2, 1/2, 0)": [54, 59, 70, 71, 78, 78, 87, 93, 95, 99, 107, 108, 113, 114, 115, 116, 120, 120, 125, 127, 134, 135, 136, 138, 148, 153, 155, 159, 168, 169, 171, 177, 186, 189, 189, 198, 203, 204, 208, 214, 215, 219, 224, 224, 229, 235, 246, 246, 253, 255, 271, 272, 276, 280, 281, 284, 305, 306, 309, 314, 324, 334, 343, 364, 368, 370, 378, 379, 384, 387, 387, 394, 408, 412, 424, 425, 441, 445, 445, 455, 558, 559, 617, 633, 634, 642, 645, 659, 664, 665, 674, 689, 724, 745, 752, 755, 759, 766, 792, 793, 801, 806], "q = (1/2, 1/2, 1/2)": [55, 59, 68, 75, 76, 79, 83, 90, 97, 106, 107, 111, 112, 113, 114, 114, 118, 123, 126, 128, 128, 133, 136, 143, 148, 151, 156, 161, 162, 171, 173, 177, 185, 187, 194, 196, 201, 206, 208, 213, 217, 219, 224, 225, 228, 235, 245, 246, 253, 255, 270, 272, 275, 277, 281, 294, 297, 307, 310, 322, 324, 328, 343, 365, 366, 371, 376, 380, 384, 385, 389, 393, 408, 413, 423, 425, 441, 444, 446, 455, 556, 560, 617, 632, 635, 640, 649, 659, 660, 666, 674, 689, 724, 746, 751, 755, 761, 764, 791, 795, 801, 805]}, "dispersion_cm-1": {"(ζ, 0, 0)": {"ζ = 0": [0, 0, 0, 44, 44, 57, 67, 82, 83, 85, 93, 99, 107, 108, 117, 123, 124, "…", 771, 772, 786, 787, 790], "ζ = 1/2*": [34, 34, 46, 56, 58, 67, 77, 85, 87, 90, 98, 100, 104, 108, 113, "…", 772, 772, 779, 785, 785], "ζ = 1": [51, 54, 65, 68, 74, 75, 81, 82, 92, 94, 99, 101, 104, 110, 114, "…", 771, 773, 774, 777, 781]}, "(0, ζ, 0)": {"ζ = 0": [0, 0, 0, 44, 44, 57, 67, 75, 83, 85, 93, 99, 106, 107, 108, 123, 124, "…", 772, 779, 787, 790, 817], "ζ = 1/2*": [52, 61, 64, 76, 77, 79, 87, 95, 99, 100, 103, 104, 111, 113, 116, "…", 766, 792, 793, 802, 806], "ζ = 1": [51, 54, 65, 68, 74, 75, 81, 82, 92, 94, 99, 101, 104, 110, 114, "…", 771, 773, 774, 777, 781]}, "(0, 0, ζ)": {"ζ = 0": [0, 0, 0, 44, 44, 57, 67, 83, 85, 87, 93, 99, 107, 108, 114, 123, 124, "…", 771, 786, 787, 789, 790], "ζ = 1/4*": [13, 14, 21, 38, 39, 56, 67, 81, 84, 86, 97, 102, 106, 109, 113, "…", 771, 786, 787, 789, 789], "ζ = 1/2": [26, 26, 28, 28, 41, 41, 74, 74, 86, 86, 103, 103, 107, 107, 115, 115, 126, 126, 128, 128, 135, 135, 145, 145, 149, 149, 170, 170, 181, 181, "…", 700, 700, 755, 755, 770, 770, 786, 786, 789, 789]}}, "density_of_states": {"bin_width_cm-1": 50, "percent_of_modes": [2, 9, 14, 12, 11, 8, 7, 8, 7, 2, 0, 2, 4, 6, 2, 7, 1]}, "mean_frequency_cm-1": 332, "mean_frequency_by_element_cm-1": {"Y": 180, "Te": 184, "O": 413}, "debye_temperature_of_the_mean_frequency_K": 636, "widest_gap_cm-1": 79, "branch_groups": [{"branches": 80, "range_cm-1": [0, 471], "kinetic_energy_percent": {"O": 57, "Te": 28, "Y": 15}}, {"branches": 22, "range_cm-1": [550, 817], "kinetic_energy_percent": {"O": 91}}], "zero_point_energy_meV_per_atom": 61.7, "vibrational_free_energy_meV_per_atom": {"50 K": 61, "100 K": 59, "200 K": 48, "298 K": 29, "600 K": -68, "1000 K": -251}, "vibrational_entropy_J_per_K_mol_atoms": {"50 K": 1.9, "100 K": 6.4, "200 K": 15.3, "298 K": 22.5, "600 K": 37.6, "1000 K": 49.8}, "isochoric_heat_capacity_J_per_K_mol_atoms": {"50 K": 3.9, "100 K": 9.5, "200 K": 16.2, "298 K": 19.6, "600 K": 23.2, "1000 K": 24.3}, "isochoric_specific_heat_at_298_K_J_per_g_K": 0.386, "mean_on_site_force_constant_N_per_m": {"Y": 205, "Te": 466, "O": 203}, "rms_displacement_along_one_axis_at_298_K_Å": {"Y": 0.079, "Te": 0.081, "O": 0.101}, "rms_displacement_along_one_axis_at_0_K_Å": {"Y": 0.037, "Te": 0.034, "O": 0.06}, "rms_displacement_by_axis_at_298_K_Å": {"Y": {"a": 0.072, "b": 0.076, "c": 0.084}, "Te": {"a": 0.081, "b": 0.082, "c": 0.08}, "O": {"a": 0.093, "b": 0.098, "c": 0.105}}}, "structure": {"cell": {"a": 12.41, "b": 5.129, "c": 16.137, "beta": 105.62}, "sites": [["Y", "8f", 0.1188, 0.2487, 0.0367], ["Te", "8f", 0.121, 0.2206, 0.6985], ["Te", "8f", 0.1287, 0.2194, 0.3744], ["O", "4e", 0, 0.652, 0.25], ["O", "8f", 0.0242, 0.0813, 0.5959], ["O", "8f", 0.0707, 0.3906, 0.4553], ["O", "8f", 0.1464, 0.4444, 0.1671], ["O", "8f", 0.2075, 0.0448, 0.9465], ["O", "8f", 0.2468, 0.0642, 0.6263]], "relaxed_in": "r²SCAN", "starting_structure": "a calculated one from the Materials Project"}, "ground_state": {"method": "r²SCAN", "program": "dft", "energy_above_hull_meV_per_atom": 0, "magnetic_order": "none"}, "notes_on_the_results": {"notes": ["The zone's boundary is listed only where a wave doubles the cell. The softest mode there has 60% of its kinetic energy on Te, 20% on Y and 19% on O."]}, "run_times": {"this_property": ["r²SCAN single point, 233 runs: from 18 s (34 atoms, 40 k-points) to 53 s (68 atoms, 20 k-points) on 16 vCPUs, summing to 2.4 h.", "r²SCAN DFPT permittivity and Born charges with their ground state (34 atoms, 25 k-points, further k-points of its own for the field's response): 52 s on 16 vCPUs (AMD EPYC).", "phonopy, phonon spectrum and thermal properties from given force constants (34 atoms): 44 s on 4 vCPUs (Intel Xeon).", "phonopy, phonon density of states from given force constants (34 atoms): 14 s on 4 vCPUs (Intel Xeon).", "phonopy, phonon dispersion from given force constants (34 atoms): 3 s on 4 vCPUs (Intel Xeon).", "Together these used 38 vCPU-hours."]}}